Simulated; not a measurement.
{"formula": "Ca2PdSi", "space_group": "P2_1/m", "property": "optical response and colour of a metal", "method": {"name": "r²SCAN", "program": "dft", "known_error": "In our tests on 21 metals, its reflectance near 633 nm missed the measured one by 4 percentage points in the median, but by 19 to 28 in copper, TiN and AuAl₂, and in an earlier test by 38 in VN."}, "notes": ["The spectrum is that of independent particles, without local fields or spin–orbit coupling. The free electrons' damping isn't calculated, but taken as 0.1 eV. The transitions between bands are smeared by 0.1 eV, and their lifetimes, which would smooth peaks and dips, are left out.", "A reflectance is a flat surface's at normal incidence, and the colour is that of its mirror reflection in daylight. They and ε are means over polarisations. The film is free-standing and has that mean ε, and the sunlight is AM1.5G. The sphere is far smaller than the wavelength, and a value for a range is a mean over photon energy. The dip is the lowest clear local minimum from 390 to 750 nm, and its place is only rough.", "The lowest plasmon is taken as the first energy at which ε₁ rises through zero with an ε₂ under 2, or under 5 if that zero is sharp. The strongest peak of energy loss can lie far higher. Over 8 eV ε₁ often grazes zero, so the plasmon can be many eV wide, and another zero could have counted. Its energy hasn't been tested against measurement."], "values": {"unscreened_plasma_energy_of_free_electrons_eV": 2.34, "least_unscreened_plasma_energy_over_polarisations_eV": 0.99, "polarisation_of_plasmon_and_onset": "in the direction in which the crystal conducts best", "lowest_plasmon_eV": 11.48, "interband_onset_eV": null, "reflectance_percent": {"450 nm": 39, "550 nm": 50, "633 nm": 52, "650 nm": 53}, "permittivity_at_633_nm": {"ε1": -0.67, "ε2": 13}, "dip_in_reflectance": {"wavelength_nm": 390, "reflectance_percent": 36}, "interband_ε2": {"0.5 eV": 17, "0.75 eV": 18, "1 eV": 16, "1.25 eV": 27, "1.5 eV": 21, "2 eV": 13, "3 eV": 8.7, "5 eV": 5.2}, "plasmonic_quality_−ε1/ε2_at_633_nm": 0.05, "colour_CIELAB": {"L*": 75, "a*": 1, "b*": 12, "C*": 12}, "sunlight_absorbed_by_an_opaque_piece_percent": 50, "daylight_through_a_10_nm_film_percent": 40, "width_of_hyperbolic_range_eV": 0.08, "absorption_of_a_small_sphere_in_water_um2_per_um3": {"400 to 700 nm": 24, "700 to 1350 nm": 4.7}, "mean_interband_ε2_from_800_to_2500_nm": 20}, "structure": {"cell": {"a": 5.417, "b": 4.467, "c": 8.322, "beta": 101.33}, "sites": [["Ca", "2e", 0.2177, 0.25, 0.4205], ["Ca", "2e", 0.7174, 0.25, 0.9336], ["Pd", "2e", 0.6803, 0.25, 0.2743], ["Si", "2e", 0.1791, 0.25, 0.7713]], "relaxed_in": "r²SCAN", "starting_structure": "a calculated one from the Alexandria database"}, "ground_state": {"method": "r²SCAN", "program": "dft", "energy_above_hull_meV_per_atom": 51, "magnetic_order": "none"}, "notes_on_the_results": {"notes": ["The free electrons' plasma energy is 2.34 eV (3.7 along b, 1.3 at 23° from a and 1.0 at 35° from c). The plasmon is given for light polarised in the direction in which the crystal conducts best. That polarisation's ε₁ first rises through zero at 0.90 eV, but with an ε₂ of 25 that is too damped to count as a plasmon. The lowest zero that is sharp, or has little loss, is the plasmon at 11.48 eV.", "Up to 8 eV, the mean ε₂ of the transitions between bands has a local peak of 27 at 1.3 eV. For light polarised in the direction in which the crystal conducts best, the ε₂ of the transitions between bands is already over 1 at 0.3 eV, the lowest energy that is looked at, so no onset is given. A clear window, in which it stays under 1 just above the plasmon, is looked for only where the plasmon lies under 5 eV.", "At 633 nm, by axis, ε is −8.8 + 12i along b, −2.0 + 13i at 41° from c and 8.8 + 15i at 30° from a. Depending on the polarisation, the reflectance runs from 44 to 64%, a contrast of 21 points by the unrounded values.", "The absorption of a small sphere of it in water has no strong, clear peak between 0.5 and 5 eV, but rises to 75 μm² per μm³ by 5 eV. The sphere's plasmon needs ε₁ near −3.5 and a small ε₂.", "From 0.3 eV, the lowest energy that is looked at, to 0.38 eV the crystal is hyperbolic: ε₁ is negative for one polarisation and positive for another, and in both larger in size than ε₂. The loss matters least at 0.33 eV, where ε is −76 + 61i along b and 19 + 15i at 30° from c. Its upper end is set by the negative ε₁, and just beyond it ε is −48 + 50i along b."]}, "run_times": {"this_property": ["r²SCAN single point with independent-particle optics (8 atoms, 280 k-points, 140-point k-mesh for the optics, 130 bands, k·p interpolation between the k-points): 1.7 min on 4 vCPUs (AMD EPYC)."]}}